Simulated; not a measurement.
{"material": "amorphous Tm₀.₇B₀.₃O₁.₅ on 4H-SiC", "family": "amorphous insulators on GaN and silicon carbide", "design": {"channel": "4H-SiC", "host": "Tm", "guest": "B", "share": 0.3, "nitrogen": 0}, "what": "one periodic stack of amorphous Tm₀.₇B₀.₃O₁.₅ and 4H-SiC(0001), with two interfaces", "formula": "Tm28B12C120H24O72Si120", "method": "Quenched from the melt with the learned potential PET-MAD, and partly relaxed in r²SCAN (our DFT code) with the channel's inner planes held. The barriers use this stack's line-up, HSE06 edges for the channel, and dielectric-dependent PBE0 edges for the vibrating glass. The channel is two mirrored halves, whose backs are capped with hydrogen and face each other across a gap.", "check_against_measurements": {"summary": "Barriers for holes were compared with 18 photoemission values from three groups, mostly of simple oxides on GaN. A change of insulator within one group's values was 0.63 eV off, against 1.03 eV for predicting no change, but among the metal oxides alone it was hardly better than predicting no change. Barriers for electrons failed the same check (1.6 eV off, no better than no change), and oxynitrides, the interface's own dipole and the other properties are unchecked.", "properties": {"barrier for holes": {"bar": "missed, with an error in a change of 0.63 eV, where 0.5 was allowed and predicting no change gives 1.03", "least_change_taken_as_resolved": "0.65 eV"}}, "failed": {"barrier for electrons": "an error in a change of 1.63 eV, against a bar of 0.50 and 1.60 for predicting no change"}}, "known_limit": "Against 12 measured cases on GaN and SiC, ten of this method's conduction edges were within about 0.8 eV, as often high as low. MgO's was about 3 eV too low, and that of an oxide of Al and Ti 1.5 eV too high. So a change in the barrier for electrons between insulators was no better than predicting none. Where our DFT code holds a lanthanide's 4f shell in the core, it uses pslibrary's PAW files with an added f projector. That projector was set by agreement with VASP, so a repeat in VASP isn't wholly independent.", "caveats": ["The learned potential treated Tm as Lu. DFT has Tm with its 4f shell in the core, so the edges leave out any 4f levels.", "By our own rule, a cell is partly crystallised if its cations' strongest Bragg peak is over half a perfect crystal's. Glassy ones have 0.15 to 0.4 of it, and some lie between.", "The hybrid's gaps of these glasses can miss those of real films by about 2 eV either way. Silica's is 9.9 eV against a measured 8.9 (Afanas'ev and Stesmans, 2000), and MgO's barriers on GaN are 2.3 eV for holes and 0.1 for electrons, against a measured 1.2 and 2.8 (Supardan and colleagues, 2019)."], "quench_ps": 13.8, "partly_crystallised": false, "strongest_bragg_peak_of_the_cations": 0.278, "barriers_ev": {"electrons": 1.415, "holes": 1.959}, "r2scan_gap_at_one_k_point_ev": 2.805, "largest_force_left_ev_angstrom": 0.12, "structure_from_learned_potential": {"lattice_angstrom": [[9.228, 5.328, 0.0], [-9.228, 5.328, 0.0], [0.0, 0.0, 44.312]], "sites_fractional": [["Si", 0.9952, 0.4951, 0.6197], ["Si", 0.168, 0.8337, 0.6188], ["Si", 0.0012, 0.003, 0.6202], ["Si", 0.1662, 0.337, 0.6183], ["Si", 0.3317, 0.6688, 0.6185], ["Si", 0.335, 0.1676, 0.6194], ["Si", 0.5034, 0.5003, 0.6182], ["Si", 0.6652, 0.8306, 0.6198], ["Si", 0.5036, 0.0037, 0.6158], ["Si", 0.665, 0.3327, 0.6143], ["Si", 0.8344, 0.6688, 0.6202], ["Si", 0.8279, 0.1682, 0.6179], ["C", 0.1627, 0.664, 0.6049], ["C", 0.334, 0.0015, 0.6045], ["C", 0.1684, 0.1685, 0.6054], ["C", 0.3353, 0.5029, 0.6048], ["C", 0.5, 0.834, 0.6046], ["C", 0.4972, 0.3322, 0.6035], ["C", 0.6683, 0.6672, 0.6043], ["C", 0.8325, 0.0011, 0.606], ["C", 0.6668, 0.1673, 0.6014], ["C", 0.8336, 0.5019, 0.6046], ["C", 0.0015, 0.8361, 0.6054], ["C", 0.9972, 0.332, 0.6044], ["Si", 0.1655, 0.6658, 0.562], ["Si", 0.333, 0.0004, 0.5616], ["Si", 0.167, 0.1667, 0.5622], ["Si", 0.3339, 0.5007, 0.5619], ["Si", 0.5001, 0.833, 0.5617], ["Si", 0.4987, 0.3329, 0.5611], ["Si", 0.6672, 0.6669, 0.5619], ["Si", 0.8332, 1.0, 0.5623], ["Si", 0.667, 0.1665, 0.5601], ["Si", 0.8341, 0.5012, 0.5617], ["Si", 1.0, 0.8339, 0.5623], ["Si", 0.9993, 0.3331, 0.5617], ["C", 0.1667, 0.5, 0.5475], ["C", 0.3333, 0.8333, 0.5475], ["C", 0.1667, 1.0, 0.5475], ["C", 0.3333, 0.3333, 0.5475], ["C", 0.5, 0.6667, 0.5475], ["C", 0.5, 0.1667, 0.5475], ["C", 0.6667, 0.5, 0.5475], ["C", 0.8333, 0.8333, 0.5475], ["C", 0.6667, 1.0, 0.5475], ["C", 0.8333, 0.3333, 0.5475], ["C", 0.0, 0.6667, 0.5475], ["C", 0.0, 0.1667, 0.5475], ["Si", 0.1667, 0.5, 0.5048], ["Si", 0.3333, 0.8333, 0.5048], ["Si", 0.1667, 1.0, 0.5048], ["Si", 0.3333, 0.3333, 0.5048], ["Si", 0.5, 0.6667, 0.5048], ["Si", 0.5, 0.1667, 0.5048], ["Si", 0.6667, 0.5, 0.5048], ["Si", 0.8333, 0.8333, 0.5048], ["Si", 0.6667, 1.0, 0.5048], ["Si", 0.8333, 0.3333, 0.5048], ["Si", 0.0, 0.6667, 0.5048], ["Si", 0.0, 0.1667, 0.5048], ["C", 0.1667, 0.6667, 0.4906], ["C", 0.3333, 0.0, 0.4906], ["C", 0.1667, 0.1667, 0.4906], ["C", 0.3333, 0.5, 0.4906], ["C", 0.5, 0.8333, 0.4906], ["C", 0.5, 0.3333, 0.4906], ["C", 0.6667, 0.6667, 0.4906], ["C", 0.8333, 0.0, 0.4906], ["C", 0.6667, 0.1667, 0.4906], ["C", 0.8333, 0.5, 0.4906], ["C", 0.0, 0.8333, 0.4906], ["C", 0.0, 0.3333, 0.4906], ["Si", 0.1667, 0.6667, 0.448], ["Si", 0.3333, 0.0, 0.448], ["Si", 0.1667, 0.1667, 0.448], ["Si", 0.3333, 0.5, 0.448], ["Si", 0.5, 0.8333, 0.448], ["Si", 0.5, 0.3333, 0.448], ["Si", 0.6667, 0.6667, 0.448], ["Si", 0.8333, 0.0, 0.448], ["Si", 0.6667, 0.1667, 0.448], ["Si", 0.8333, 0.5, 0.448], ["Si", 0.0, 0.8333, 0.448], ["Si", 0.0, 0.3333, 0.448], ["C", 1.0, 0.5, 0.4339], ["C", 0.1667, 0.8333, 0.4339], ["C", 0.0, 0.0, 0.4339], ["C", 0.1667, 0.3333, 0.4339], ["C", 0.3333, 0.6667, 0.4339], ["C", 0.3333, 0.1667, 0.4339], ["C", 0.5, 0.5, 0.4339], ["C", 0.6667, 0.8333, 0.4339], ["C", 0.5, 1.0, 0.4339], ["C", 0.6667, 0.3333, 0.4339], ["C", 0.8333, 0.6667, 0.4339], ["C", 0.8333, 0.1667, 0.4339], ["Si", 1.0, 0.5, 0.3912], ["Si", 0.1667, 0.8333, 0.3912], ["Si", 0.0, 0.0, 0.3912], ["Si", 0.1667, 0.3333, 0.3912], ["Si", 0.3333, 0.6667, 0.3912], ["Si", 0.3333, 0.1667, 0.3912], ["Si", 0.5, 0.5, 0.3912], ["Si", 0.6667, 0.8333, 0.3912], ["Si", 0.5, 1.0, 0.3912], ["Si", 0.6667, 0.3333, 0.3912], ["Si", 0.8333, 0.6667, 0.3912], ["Si", 0.8333, 0.1667, 0.3912], ["C", 0.1667, 0.6667, 0.3769], ["C", 0.3333, 0.0, 0.3769], ["C", 0.1667, 0.1667, 0.3769], ["C", 0.3333, 0.5, 0.3769], ["C", 0.5, 0.8333, 0.3769], ["C", 0.5, 0.3333, 0.3769], ["C", 0.6667, 0.6667, 0.3769], ["C", 0.8333, 0.0, 0.3769], ["C", 0.6667, 0.1667, 0.3769], ["C", 0.8333, 0.5, 0.3769], ["C", 0.0, 0.8333, 0.3769], ["C", 0.0, 0.3333, 0.3769], ["H", 0.1667, 0.6667, 0.3528], ["H", 0.3333, 0.0, 0.3528], ["H", 0.1667, 0.1667, 0.3528], ["H", 0.3333, 0.5, 0.3528], ["H", 0.5, 0.8333, 0.3528], ["H", 0.5, 0.3333, 0.3528], ["H", 0.6667, 0.6667, 0.3528], ["H", 0.8333, 0.0, 0.3528], ["H", 0.6667, 0.1667, 0.3528], ["H", 0.8333, 0.5, 0.3528], ["H", 0.0, 0.8333, 0.3528], ["H", 0.0, 0.3333, 0.3528], ["Si", 0.9963, 0.5034, 0.0006], ["Si", 0.17, 0.8416, 0.0009], ["Si", 0.9938, 0.999, 0.9999], ["Si", 0.1668, 0.338, 0.9981], ["Si", 0.3351, 0.6689, 0.9979], ["Si", 0.3333, 0.1683, 0.0035], ["Si", 0.4966, 0.5003, 0.9979], ["Si", 0.6692, 0.839, 0.0011], ["Si", 0.4943, 0.0051, 0.0002], ["Si", 0.6699, 0.3423, 0.0006], ["Si", 0.8344, 0.6659, 0.0001], ["Si", 0.8339, 0.1754, 0.0002], ["C", 0.1669, 0.6705, 0.0125], ["C", 0.3326, 0.0022, 0.0168], ["C", 0.1629, 0.1676, 0.013], ["C", 0.3332, 0.502, 0.0136], ["C", 0.5003, 0.8385, 0.013], ["C", 0.501, 0.3377, 0.0142], ["C", 0.6663, 0.668, 0.0127], ["C", 0.8339, 0.0064, 0.0147], ["C", 0.6641, 0.1707, 0.0135], ["C", 0.8335, 0.5032, 0.016], ["C", 0.999, 0.8353, 0.0136], ["C", 0.0018, 0.3393, 0.0141], ["Si", 0.1669, 0.667, 0.0563], ["Si", 0.3334, 0.9999, 0.0581], ["Si", 0.1653, 0.1669, 0.0566], ["Si", 0.3333, 0.5003, 0.0562], ["Si", 0.4998, 0.8341, 0.0564], ["Si", 0.5007, 0.3347, 0.057], ["Si", 0.6661, 0.6663, 0.0563], ["Si", 0.8337, 0.0014, 0.0571], ["Si", 0.666, 0.1673, 0.0567], ["Si", 0.8333, 0.5003, 0.0577], ["Si", 0.9997, 0.8336, 0.0568], ["Si", 0.0008, 0.3346, 0.0567], ["C", 0.1667, 0.5, 0.0709], ["C", 0.3333, 0.8333, 0.0709], ["C", 0.1667, 1.0, 0.0709], ["C", 0.3333, 0.3333, 0.0709], ["C", 0.5, 0.6667, 0.0709], ["C", 0.5, 0.1667, 0.0709], ["C", 0.6667, 0.5, 0.0709], ["C", 0.8333, 0.8333, 0.0709], ["C", 0.6667, 1.0, 0.0709], ["C", 0.8333, 0.3333, 0.0709], ["C", 0.0, 0.6667, 0.0709], ["C", 0.0, 0.1667, 0.0709], ["Si", 0.1667, 0.5, 0.1136], ["Si", 0.3333, 0.8333, 0.1136], ["Si", 0.1667, 1.0, 0.1136], ["Si", 0.3333, 0.3333, 0.1136], ["Si", 0.5, 0.6667, 0.1136], ["Si", 0.5, 0.1667, 0.1136], ["Si", 0.6667, 0.5, 0.1136], ["Si", 0.8333, 0.8333, 0.1136], ["Si", 0.6667, 1.0, 0.1136], ["Si", 0.8333, 0.3333, 0.1136], ["Si", 0.0, 0.6667, 0.1136], ["Si", 0.0, 0.1667, 0.1136], ["C", 0.1667, 0.6667, 0.1279], ["C", 0.3333, 0.0, 0.1279], ["C", 0.1667, 0.1667, 0.1279], ["C", 0.3333, 0.5, 0.1279], ["C", 0.5, 0.8333, 0.1279], ["C", 0.5, 0.3333, 0.1279], ["C", 0.6667, 0.6667, 0.1279], ["C", 0.8333, 0.0, 0.1279], ["C", 0.6667, 0.1667, 0.1279], ["C", 0.8333, 0.5, 0.1279], ["C", 0.0, 0.8333, 0.1279], ["C", 0.0, 0.3333, 0.1279], ["Si", 0.1667, 0.6667, 0.1705], ["Si", 0.3333, 0.0, 0.1705], ["Si", 0.1667, 0.1667, 0.1705], ["Si", 0.3333, 0.5, 0.1705], ["Si", 0.5, 0.8333, 0.1705], ["Si", 0.5, 0.3333, 0.1705], ["Si", 0.6667, 0.6667, 0.1705], ["Si", 0.8333, 0.0, 0.1705], ["Si", 0.6667, 0.1667, 0.1705], ["Si", 0.8333, 0.5, 0.1705], ["Si", 0.0, 0.8333, 0.1705], ["Si", 0.0, 0.3333, 0.1705], ["C", 1.0, 0.5, 0.1845], ["C", 0.1667, 0.8333, 0.1845], ["C", 0.0, 0.0, 0.1845], ["C", 0.1667, 0.3333, 0.1845], ["C", 0.3333, 0.6667, 0.1845], ["C", 0.3333, 0.1667, 0.1845], ["C", 0.5, 0.5, 0.1845], ["C", 0.6667, 0.8333, 0.1845], ["C", 0.5, 1.0, 0.1845], ["C", 0.6667, 0.3333, 0.1845], ["C", 0.8333, 0.6667, 0.1845], ["C", 0.8333, 0.1667, 0.1845], ["Si", 1.0, 0.5, 0.2273], ["Si", 0.1667, 0.8333, 0.2273], ["Si", 0.0, 0.0, 0.2273], ["Si", 0.1667, 0.3333, 0.2273], ["Si", 0.3333, 0.6667, 0.2273], ["Si", 0.3333, 0.1667, 0.2273], ["Si", 0.5, 0.5, 0.2273], ["Si", 0.6667, 0.8333, 0.2273], ["Si", 0.5, 1.0, 0.2273], ["Si", 0.6667, 0.3333, 0.2273], ["Si", 0.8333, 0.6667, 0.2273], ["Si", 0.8333, 0.1667, 0.2273], ["C", 0.1667, 0.6667, 0.2415], ["C", 0.3333, 0.0, 0.2415], ["C", 0.1667, 0.1667, 0.2415], ["C", 0.3333, 0.5, 0.2415], ["C", 0.5, 0.8333, 0.2415], ["C", 0.5, 0.3333, 0.2415], ["C", 0.6667, 0.6667, 0.2415], ["C", 0.8333, 0.0, 0.2415], ["C", 0.6667, 0.1667, 0.2415], ["C", 0.8333, 0.5, 0.2415], ["C", 0.0, 0.8333, 0.2415], ["C", 0.0, 0.3333, 0.2415], ["H", 0.1667, 0.6667, 0.2657], ["H", 0.3333, 0.0, 0.2657], ["H", 0.1667, 0.1667, 0.2657], ["H", 0.3333, 0.5, 0.2657], ["H", 0.5, 0.8333, 0.2657], ["H", 0.5, 0.3333, 0.2657], ["H", 0.6667, 0.6667, 0.2657], ["H", 0.8333, 0.0, 0.2657], ["H", 0.6667, 0.1667, 0.2657], ["H", 0.8333, 0.5, 0.2657], ["H", 0.0, 0.8333, 0.2657], ["H", 0.0, 0.3333, 0.2657], ["O", 0.1966, 0.5218, 0.9021], ["O", 0.5398, 0.9313, 0.8981], ["Tm", 0.7533, 0.92, 0.8805], ["Tm", 0.5388, 0.3555, 0.69], ["B", 0.8527, 0.5831, 0.7202], ["O", 0.3612, 0.8322, 0.8572], ["O", 0.0617, 0.2875, 0.7152], ["Tm", 0.6628, 0.1023, 0.9288], ["Tm", 0.1785, 0.2063, 0.6838], ["O", 0.0801, 0.6959, 0.8292], ["O", 0.8402, 0.676, 0.6568], ["O", 0.3374, 0.1511, 0.9669], ["B", 0.3446, 0.4682, 0.834], ["B", 0.3271, 0.0165, 0.9527], ["O", 0.8408, 0.3491, 0.7873], ["Tm", 0.6598, 0.029, 0.762], ["O", 0.5993, 0.7137, 0.8986], ["Tm", 0.0242, 0.3707, 0.9316], ["O", 0.9487, 0.53, 0.7172], ["B", 0.8329, 0.5086, 0.9523], ["O", 0.4885, 0.4848, 0.9611], ["O", 0.0366, 0.7064, 0.8963], ["O", 0.1526, 0.8251, 0.7749], ["O", 0.6444, 0.1993, 0.6947], ["O", 0.8208, 0.0094, 0.9242], ["Tm", 0.5552, 0.3543, 0.789], ["O", 0.5726, 0.1976, 0.7595], ["O", 0.4437, 0.8885, 0.7903], ["O", 0.3052, 0.0355, 0.9223], ["O", 0.4145, 0.6115, 0.8418], ["O", 0.9816, 0.106, 0.8328], ["Tm", 0.9591, 0.8134, 0.8455], ["O", 0.4727, 0.9832, 0.731], ["O", 0.1615, 0.3396, 0.9615], ["O", 0.9864, 0.48, 0.6569], ["O", 0.9423, 0.8983, 0.8875], ["B", 0.8023, 0.3446, 0.817], ["O", 0.8526, 0.2512, 0.901], ["O", 0.2988, 0.6185, 0.7176], ["B", 0.6514, 0.1751, 0.6635], ["O", 0.7061, 0.4881, 0.7194], ["O", 0.8253, 0.1155, 0.7264], ["O", 0.4365, 0.4216, 0.8986], ["O", 0.3393, 0.1663, 0.6582], ["O", 0.8477, 0.6444, 0.9632], ["O", 0.7654, 0.5644, 0.7878], ["Tm", 0.0229, 0.3144, 0.8002], ["O", 0.1602, 0.3426, 0.6547], ["Tm", 0.3556, 0.9892, 0.6869], ["Tm", 0.0785, 0.8977, 0.9208], ["O", 0.2065, 0.8246, 0.7143], ["O", 0.6938, 0.858, 0.9642], ["Tm", 0.7494, 0.334, 0.875], ["O", 0.3445, 0.6695, 0.962], ["O", 0.0139, 0.0472, 0.7217], ["O", 0.6599, 0.817, 0.6564], ["O", 0.585, 0.2265, 0.9052], ["O", 0.8343, 0.191, 0.964], ["O", 0.1521, 0.5319, 0.7754], ["O", 0.9636, 0.4972, 0.963], ["B", 0.8952, 0.606, 0.8966], ["O", 0.477, 0.4826, 0.7666], ["O", 0.1973, 0.3992, 0.8346], ["Tm", 0.4612, 0.6246, 0.685], ["O", 0.6523, 0.3062, 0.651], ["O", 0.3185, 0.1178, 0.7939], ["Tm", 0.2746, 0.4328, 0.7469], ["B", 0.9636, 0.1442, 0.7237], ["Tm", 0.2839, 0.9135, 0.8173], ["B", 0.5007, 0.9156, 0.8688], ["Tm", 0.1891, 0.6049, 0.8595], ["O", 0.7296, 0.7769, 0.8411], ["O", 0.195, 0.8824, 0.9643], ["Tm", 0.8372, 0.8277, 0.6867], ["O", 0.6664, 0.3044, 0.8276], ["O", 0.9596, 0.9718, 0.9619], ["B", 0.9225, 0.0324, 0.8063], ["O", 0.7919, 0.1782, 0.6551], ["O", 0.4672, 0.0182, 0.9628], ["Tm", 0.1373, 0.0151, 0.7613], ["O", 0.1533, 0.2378, 0.7771], ["O", 0.6939, 0.3761, 0.9632], ["O", 0.4221, 0.3966, 0.8304], ["O", 0.3812, 0.1456, 0.7227], ["Tm", 0.984, 0.6028, 0.7855], ["O", 0.3294, 0.6761, 0.6556], ["O", 0.512, 0.4912, 0.655], ["Tm", 0.5924, 0.5707, 0.8666], ["Tm", 0.3001, 0.7702, 0.7513], ["Tm", 0.4692, 0.2993, 0.93], ["Tm", 0.5619, 0.8035, 0.8158], ["Tm", 0.6855, 0.6651, 0.7546], ["O", 0.005, 0.0121, 0.6576], ["Tm", 0.1489, 0.6501, 0.6853], ["O", 0.806, 0.5748, 0.8715], ["O", 0.1786, 0.9903, 0.847], ["O", 0.8422, 0.0809, 0.7912], ["Tm", 0.2124, 0.1801, 0.8266], ["O", 0.1868, 0.8375, 0.6556], ["O", 0.9173, 0.3866, 0.8374], ["B", 0.4768, 0.1136, 0.7385], ["O", 0.5281, 0.0355, 0.6532], ["O", 0.6425, 0.727, 0.712], ["O", 0.9676, 0.9382, 0.7958], ["O", 0.6379, 0.821, 0.7718], ["B", 0.824, 0.948, 0.9497], ["O", 0.6166, 0.9727, 0.8484], ["O", 0.3623, 0.3905, 0.7055], ["Tm", 0.8813, 0.3191, 0.6965], ["O", 0.829, 0.504, 0.9194], ["O", 0.8974, 0.7254, 0.7268], ["Tm", 0.4101, 0.5849, 0.9256]]}, "structure_after_r2scan": {"lattice_angstrom": [[9.228, 5.328, 0.0], [-9.228, 5.328, 0.0], [0.0, 0.0, 44.312]], "sites_fractional": [["Si", 0.9972, 0.4943, 0.6198], ["Si", 0.1676, 0.8316, 0.619], ["Si", 0.0019, 0.0016, 0.6196], ["Si", 0.1663, 0.3345, 0.6189], ["Si", 0.3325, 0.6681, 0.6192], ["Si", 0.3364, 0.1658, 0.6189], ["Si", 0.5045, 0.4984, 0.6181], ["Si", 0.6662, 0.829, 0.6198], ["Si", 0.507, 0.0032, 0.6159], ["Si", 0.6662, 0.3312, 0.6146], ["Si", 0.835, 0.6662, 0.6198], ["Si", 0.8309, 0.1672, 0.617], ["C", 0.1641, 0.6635, 0.605], ["C", 0.3354, 0.9991, 0.6048], ["C", 0.1695, 0.1675, 0.6052], ["C", 0.3356, 0.5015, 0.6054], ["C", 0.501, 0.8328, 0.6048], ["C", 0.499, 0.3311, 0.6034], ["C", 0.6689, 0.6658, 0.6042], ["C", 0.8331, 0.9994, 0.6056], ["C", 0.6685, 0.1667, 0.6012], ["C", 0.8346, 0.4999, 0.6046], ["C", 0.0021, 0.8345, 0.6052], ["C", 0.9995, 0.3317, 0.6042], ["Si", 0.1657, 0.6656, 0.5621], ["Si", 0.3332, 0.9998, 0.5617], ["Si", 0.1673, 0.1667, 0.5622], ["Si", 0.3338, 0.5005, 0.5622], ["Si", 0.5001, 0.8327, 0.5619], ["Si", 0.4991, 0.3328, 0.5612], ["Si", 0.6672, 0.6666, 0.562], ["Si", 0.8332, 0.9995, 0.5622], ["Si", 0.6671, 0.1664, 0.5601], ["Si", 0.8341, 0.5007, 0.5618], ["Si", 0.0002, 0.8335, 0.5623], ["Si", 0.9998, 0.3331, 0.5617], ["C", 0.1667, 0.5, 0.5475], ["C", 0.3333, 0.8333, 0.5475], ["C", 0.1667, 1.0, 0.5475], ["C", 0.3333, 0.3333, 0.5475], ["C", 0.5, 0.6667, 0.5475], ["C", 0.5, 0.1667, 0.5475], ["C", 0.6667, 0.5, 0.5475], ["C", 0.8333, 0.8333, 0.5475], ["C", 0.6667, 1.0, 0.5475], ["C", 0.8333, 0.3333, 0.5475], ["C", 0.0, 0.6667, 0.5475], ["C", 0.0, 0.1667, 0.5475], ["Si", 0.1667, 0.5, 0.5048], ["Si", 0.3333, 0.8333, 0.5048], ["Si", 0.1667, 1.0, 0.5048], ["Si", 0.3333, 0.3333, 0.5048], ["Si", 0.5, 0.6667, 0.5048], ["Si", 0.5, 0.1667, 0.5048], ["Si", 0.6667, 0.5, 0.5048], ["Si", 0.8333, 0.8333, 0.5048], ["Si", 0.6667, 1.0, 0.5048], ["Si", 0.8333, 0.3333, 0.5048], ["Si", 0.0, 0.6667, 0.5048], ["Si", 0.0, 0.1667, 0.5048], ["C", 0.1667, 0.6667, 0.4906], ["C", 0.3333, 0.0, 0.4906], ["C", 0.1667, 0.1667, 0.4906], ["C", 0.3333, 0.5, 0.4906], ["C", 0.5, 0.8333, 0.4906], ["C", 0.5, 0.3333, 0.4906], ["C", 0.6667, 0.6667, 0.4906], ["C", 0.8333, 0.0, 0.4906], ["C", 0.6667, 0.1667, 0.4906], ["C", 0.8333, 0.5, 0.4906], ["C", 0.0, 0.8333, 0.4906], ["C", 0.0, 0.3333, 0.4906], ["Si", 0.1667, 0.6667, 0.448], ["Si", 0.3333, 0.0, 0.448], ["Si", 0.1667, 0.1667, 0.448], ["Si", 0.3333, 0.5, 0.448], ["Si", 0.5, 0.8333, 0.448], ["Si", 0.5, 0.3333, 0.448], ["Si", 0.6667, 0.6667, 0.448], ["Si", 0.8333, 0.0, 0.448], ["Si", 0.6667, 0.1667, 0.448], ["Si", 0.8333, 0.5, 0.448], ["Si", 0.0, 0.8333, 0.448], ["Si", 0.0, 0.3333, 0.448], ["C", 1.0, 0.5, 0.4339], ["C", 0.1667, 0.8333, 0.4339], ["C", 0.0, 0.0, 0.4339], ["C", 0.1667, 0.3333, 0.4339], ["C", 0.3333, 0.6667, 0.4339], ["C", 0.3333, 0.1667, 0.4339], ["C", 0.5, 0.5, 0.4339], ["C", 0.6667, 0.8333, 0.4339], ["C", 0.5, 1.0, 0.4339], ["C", 0.6667, 0.3333, 0.4339], ["C", 0.8333, 0.6667, 0.4339], ["C", 0.8333, 0.1667, 0.4339], ["Si", 1.0, 0.5, 0.3912], ["Si", 0.1667, 0.8333, 0.3912], ["Si", 0.0, 0.0, 0.3912], ["Si", 0.1667, 0.3333, 0.3912], ["Si", 0.3333, 0.6667, 0.3912], ["Si", 0.3333, 0.1667, 0.3912], ["Si", 0.5, 0.5, 0.3912], ["Si", 0.6667, 0.8333, 0.3912], ["Si", 0.5, 1.0, 0.3912], ["Si", 0.6667, 0.3333, 0.3912], ["Si", 0.8333, 0.6667, 0.3912], ["Si", 0.8333, 0.1667, 0.3912], ["C", 0.1667, 0.6667, 0.3769], ["C", 0.3333, 0.0, 0.3769], ["C", 0.1667, 0.1667, 0.3769], ["C", 0.3333, 0.5, 0.3769], ["C", 0.5, 0.8333, 0.3769], ["C", 0.5, 0.3333, 0.3769], ["C", 0.6667, 0.6667, 0.3769], ["C", 0.8333, 0.0, 0.3769], ["C", 0.6667, 0.1667, 0.3769], ["C", 0.8333, 0.5, 0.3769], ["C", 0.0, 0.8333, 0.3769], ["C", 0.0, 0.3333, 0.3769], ["H", 0.1667, 0.6667, 0.3528], ["H", 0.3333, 0.0, 0.3528], ["H", 0.1667, 0.1667, 0.3528], ["H", 0.3333, 0.5, 0.3528], ["H", 0.5, 0.8333, 0.3528], ["H", 0.5, 0.3333, 0.3528], ["H", 0.6667, 0.6667, 0.3528], ["H", 0.8333, 0.0, 0.3528], ["H", 0.6667, 0.1667, 0.3528], ["H", 0.8333, 0.5, 0.3528], ["H", 0.0, 0.8333, 0.3528], ["H", 0.0, 0.3333, 0.3528], ["Si", 0.9957, 0.5, 0.001], ["Si", 0.1691, 0.8381, 0.0011], ["Si", 0.9928, 0.9957, 0.0004], ["Si", 0.1658, 0.3347, 0.9981], ["Si", 0.3343, 0.6655, 0.9976], ["Si", 0.3318, 0.1651, 0.0033], ["Si", 0.4954, 0.4967, 0.9977], ["Si", 0.6673, 0.8359, 0.0012], ["Si", 0.4935, 0.0018, 0.0003], ["Si", 0.6685, 0.3385, 0.0009], ["Si", 0.8338, 0.6626, 0.9997], ["Si", 0.8326, 0.171, 0.9999], ["C", 0.1665, 0.6677, 0.0125], ["C", 0.3317, 0.9997, 0.0168], ["C", 0.1621, 0.165, 0.0131], ["C", 0.3323, 0.4992, 0.0134], ["C", 0.4989, 0.8354, 0.013], ["C", 0.4997, 0.3345, 0.0143], ["C", 0.6658, 0.6654, 0.0124], ["C", 0.8327, 0.0031, 0.0149], ["C", 0.6637, 0.1677, 0.0135], ["C", 0.8326, 0.5005, 0.016], ["C", 0.9982, 0.8321, 0.0136], ["C", 0.0003, 0.3355, 0.014], ["Si", 0.1668, 0.6665, 0.0562], ["Si", 0.3333, 0.9995, 0.0581], ["Si", 0.1651, 0.1664, 0.0565], ["Si", 0.3331, 0.4997, 0.056], ["Si", 0.4995, 0.8336, 0.0563], ["Si", 0.5003, 0.3341, 0.0569], ["Si", 0.6661, 0.6657, 0.0561], ["Si", 0.8336, 0.001, 0.0571], ["Si", 0.6659, 0.1667, 0.0566], ["Si", 0.8331, 0.5, 0.0576], ["Si", 0.9995, 0.8328, 0.0567], ["Si", 0.0005, 0.3339, 0.0566], ["C", 0.1667, 0.5, 0.0709], ["C", 0.3333, 0.8333, 0.0709], ["C", 0.1667, 1.0, 0.0709], ["C", 0.3333, 0.3333, 0.0709], ["C", 0.5, 0.6667, 0.0709], ["C", 0.5, 0.1667, 0.0709], ["C", 0.6667, 0.5, 0.0709], ["C", 0.8333, 0.8333, 0.0709], ["C", 0.6667, 1.0, 0.0709], ["C", 0.8333, 0.3333, 0.0709], ["C", 0.0, 0.6667, 0.0709], ["C", 0.0, 0.1667, 0.0709], ["Si", 0.1667, 0.5, 0.1136], ["Si", 0.3333, 0.8333, 0.1136], ["Si", 0.1667, 1.0, 0.1136], ["Si", 0.3333, 0.3333, 0.1136], ["Si", 0.5, 0.6667, 0.1136], ["Si", 0.5, 0.1667, 0.1136], ["Si", 0.6667, 0.5, 0.1136], ["Si", 0.8333, 0.8333, 0.1136], ["Si", 0.6667, 1.0, 0.1136], ["Si", 0.8333, 0.3333, 0.1136], ["Si", 0.0, 0.6667, 0.1136], ["Si", 0.0, 0.1667, 0.1136], ["C", 0.1667, 0.6667, 0.1279], ["C", 0.3333, 0.0, 0.1279], ["C", 0.1667, 0.1667, 0.1279], ["C", 0.3333, 0.5, 0.1279], ["C", 0.5, 0.8333, 0.1279], ["C", 0.5, 0.3333, 0.1279], ["C", 0.6667, 0.6667, 0.1279], ["C", 0.8333, 0.0, 0.1279], ["C", 0.6667, 0.1667, 0.1279], ["C", 0.8333, 0.5, 0.1279], ["C", 0.0, 0.8333, 0.1279], ["C", 0.0, 0.3333, 0.1279], ["Si", 0.1667, 0.6667, 0.1705], ["Si", 0.3333, 0.0, 0.1705], ["Si", 0.1667, 0.1667, 0.1705], ["Si", 0.3333, 0.5, 0.1705], ["Si", 0.5, 0.8333, 0.1705], ["Si", 0.5, 0.3333, 0.1705], ["Si", 0.6667, 0.6667, 0.1705], ["Si", 0.8333, 0.0, 0.1705], ["Si", 0.6667, 0.1667, 0.1705], ["Si", 0.8333, 0.5, 0.1705], ["Si", 0.0, 0.8333, 0.1705], ["Si", 0.0, 0.3333, 0.1705], ["C", 1.0, 0.5, 0.1845], ["C", 0.1667, 0.8333, 0.1845], ["C", 0.0, 0.0, 0.1845], ["C", 0.1667, 0.3333, 0.1845], ["C", 0.3333, 0.6667, 0.1845], ["C", 0.3333, 0.1667, 0.1845], ["C", 0.5, 0.5, 0.1845], ["C", 0.6667, 0.8333, 0.1845], ["C", 0.5, 1.0, 0.1845], ["C", 0.6667, 0.3333, 0.1845], ["C", 0.8333, 0.6667, 0.1845], ["C", 0.8333, 0.1667, 0.1845], ["Si", 1.0, 0.5, 0.2273], ["Si", 0.1667, 0.8333, 0.2273], ["Si", 0.0, 0.0, 0.2273], ["Si", 0.1667, 0.3333, 0.2273], ["Si", 0.3333, 0.6667, 0.2273], ["Si", 0.3333, 0.1667, 0.2273], ["Si", 0.5, 0.5, 0.2273], ["Si", 0.6667, 0.8333, 0.2273], ["Si", 0.5, 1.0, 0.2273], ["Si", 0.6667, 0.3333, 0.2273], ["Si", 0.8333, 0.6667, 0.2273], ["Si", 0.8333, 0.1667, 0.2273], ["C", 0.1667, 0.6667, 0.2415], ["C", 0.3333, 0.0, 0.2415], ["C", 0.1667, 0.1667, 0.2415], ["C", 0.3333, 0.5, 0.2415], ["C", 0.5, 0.8333, 0.2415], ["C", 0.5, 0.3333, 0.2415], ["C", 0.6667, 0.6667, 0.2415], ["C", 0.8333, 0.0, 0.2415], ["C", 0.6667, 0.1667, 0.2415], ["C", 0.8333, 0.5, 0.2415], ["C", 0.0, 0.8333, 0.2415], ["C", 0.0, 0.3333, 0.2415], ["H", 0.1667, 0.6667, 0.2657], ["H", 0.3333, 0.0, 0.2657], ["H", 0.1667, 0.1667, 0.2657], ["H", 0.3333, 0.5, 0.2657], ["H", 0.5, 0.8333, 0.2657], ["H", 0.5, 0.3333, 0.2657], ["H", 0.6667, 0.6667, 0.2657], ["H", 0.8333, 0.0, 0.2657], ["H", 0.6667, 0.1667, 0.2657], ["H", 0.8333, 0.5, 0.2657], ["H", 0.0, 0.8333, 0.2657], ["H", 0.0, 0.3333, 0.2657], ["O", 0.193, 0.5008, 0.9007], ["O", 0.5274, 0.9052, 0.898], ["Tm", 0.7526, 0.8997, 0.8799], ["Tm", 0.5505, 0.3579, 0.6904], ["B", 0.8584, 0.5701, 0.7211], ["O", 0.3709, 0.7857, 0.854], ["O", 0.07, 0.2671, 0.7167], ["Tm", 0.6558, 0.0802, 0.9281], ["Tm", 0.1854, 0.198, 0.6839], ["O", 0.0817, 0.6533, 0.8318], ["O", 0.8408, 0.6699, 0.6563], ["O", 0.3356, 0.1457, 0.9668], ["B", 0.3433, 0.4193, 0.8316], ["B", 0.3248, 0.0101, 0.9528], ["O", 0.8169, 0.2649, 0.7869], ["Tm", 0.6645, 0.0399, 0.7634], ["O", 0.5988, 0.6943, 0.8974], ["Tm", 0.0179, 0.359, 0.9316], ["O", 0.9505, 0.5131, 0.7174], ["B", 0.8326, 0.5005, 0.9528], ["O", 0.487, 0.4787, 0.961], ["O", 0.0204, 0.7062, 0.8974], ["O", 0.1507, 0.7471, 0.7738], ["O", 0.6687, 0.2038, 0.695], ["O", 0.8188, 0.9945, 0.9234], ["Tm", 0.5779, 0.3531, 0.7883], ["O", 0.5686, 0.1899, 0.7585], ["O", 0.4629, 0.9029, 0.7921], ["O", 0.3039, 0.0295, 0.9223], ["O", 0.4099, 0.5669, 0.8366], ["O", 0.9881, 0.0123, 0.8225], ["Tm", 0.9681, 0.7959, 0.8487], ["O", 0.4848, 0.9826, 0.7288], ["O", 0.1597, 0.3342, 0.9615], ["O", 0.9932, 0.4809, 0.657], ["O", 0.955, 0.9071, 0.886], ["B", 0.7906, 0.2879, 0.8162], ["O", 0.8513, 0.2332, 0.9002], ["O", 0.2911, 0.6045, 0.7178], ["B", 0.6639, 0.1769, 0.6638], ["O", 0.7117, 0.4828, 0.7223], ["O", 0.8355, 0.0961, 0.7297], ["O", 0.4344, 0.4075, 0.899], ["O", 0.3426, 0.1615, 0.6572], ["O", 0.8486, 0.6389, 0.9627], ["O", 0.7808, 0.5359, 0.7859], ["Tm", 0.0123, 0.2475, 0.801], ["O", 0.1567, 0.3337, 0.6555], ["Tm", 0.3621, 0.9868, 0.6843], ["Tm", 0.0736, 0.8972, 0.9225], ["O", 0.2146, 0.8329, 0.7166], ["O", 0.69, 0.8575, 0.9643], ["Tm", 0.7506, 0.3171, 0.8741], ["O", 0.3444, 0.664, 0.9617], ["O", 0.0162, 0.0225, 0.7186], ["O", 0.6613, 0.8142, 0.6563], ["O", 0.588, 0.2129, 0.9049], ["O", 0.8311, 0.1793, 0.9634], ["O", 0.1369, 0.4621, 0.7804], ["O", 0.962, 0.4891, 0.9635], ["B", 0.8874, 0.5913, 0.8975], ["O", 0.487, 0.4697, 0.768], ["O", 0.1954, 0.3413, 0.8348], ["Tm", 0.4583, 0.6133, 0.6854], ["O", 0.6545, 0.3022, 0.6512], ["O", 0.2676, 0.0257, 0.7853], ["Tm", 0.2757, 0.4081, 0.7493], ["B", 0.9717, 0.1223, 0.7245], ["Tm", 0.2728, 0.8629, 0.8158], ["B", 0.5, 0.8853, 0.8681], ["Tm", 0.1964, 0.5546, 0.8552], ["O", 0.7282, 0.7521, 0.8405], ["O", 0.1938, 0.8771, 0.9644], ["Tm", 0.8379, 0.824, 0.6852], ["O", 0.6625, 0.2688, 0.8271], ["O", 0.9565, 0.9662, 0.9623], ["B", 0.8931, 0.9494, 0.7985], ["O", 0.8008, 0.1782, 0.6541], ["O", 0.4666, 0.0134, 0.9627], ["Tm", 0.1025, 0.9055, 0.7512], ["O", 0.1553, 0.2098, 0.7753], ["O", 0.6919, 0.3709, 0.9635], ["O", 0.4274, 0.3547, 0.8283], ["O", 0.4007, 0.1496, 0.7177], ["Tm", 0.9889, 0.544, 0.7892], ["O", 0.3294, 0.6757, 0.6564], ["O", 0.5126, 0.4865, 0.6547], ["Tm", 0.5866, 0.5484, 0.8653], ["Tm", 0.3421, 0.7728, 0.7502], ["Tm", 0.4742, 0.2887, 0.9301], ["Tm", 0.5656, 0.7909, 0.8138], ["Tm", 0.6929, 0.6621, 0.7545], ["O", 0.0058, 0.0095, 0.6567], ["Tm", 0.1471, 0.6492, 0.6868], ["O", 0.7995, 0.5525, 0.8718], ["O", 0.1917, 0.9589, 0.8454], ["O", 0.8, 0.0037, 0.7953], ["Tm", 0.2214, 0.1334, 0.8183], ["O", 0.1831, 0.8329, 0.6561], ["O", 0.9137, 0.348, 0.8347], ["B", 0.4831, 0.1113, 0.7357], ["O", 0.538, 0.0351, 0.6534], ["O", 0.6468, 0.7056, 0.7108], ["O", 0.9015, 0.8537, 0.7793], ["O", 0.572, 0.7764, 0.7659], ["B", 0.8217, 0.9421, 0.95], ["O", 0.6213, 0.955, 0.8494], ["O", 0.3695, 0.3867, 0.7054], ["Tm", 0.9015, 0.3083, 0.6953], ["O", 0.8294, 0.4874, 0.9199], ["O", 0.9112, 0.7174, 0.725], ["Tm", 0.4071, 0.573, 0.9254]]}, "definitions": "The barrier for holes is the channel's valence edge less the insulator's, and that for electrons is the insulator's conduction edge less the channel's. By our own rule, the glass's valence edge passes over one filled level for every 20 anions, which in oxides usually puts it 0.2 to 0.7 eV under the highest, and with nitrogen can put it further. Its conduction edge passes over up to as many empty levels that are spread over fewer than ten atoms.", "run_times": ["r²SCAN and HSE06 on the channel's crystal in our DFT code (8 atoms): 8 s on 16 vCPUs (Intel Xeon).", "melt, quench and vibrations of the glass with PET-MAD, 6 runs (100 atoms): 1,548 to 2,704 s each on 4 vCPUs (AMD EPYC).", "r²SCAN relaxation of the glass in our DFT code, 6 runs (100 atoms): 203 to 672 s each on 16 vCPUs (Intel Xeon).", "levels of the glass in our DFT code, once with HSE06 and twice with dielectric-dependent PBE0, 6 runs (100 atoms): 227 to 476 s each on 16 vCPUs (Intel Xeon).", "melt and quench of the insulator on the channel with PET-MAD, 10 runs (280 atoms): 1,419 to 1,628 s each on 16 vCPUs (AMD EPYC).", "r²SCAN relaxation of the stack in our DFT code, 10 runs (376 atoms): 311 to 548 s each on 16 vCPUs (Intel Xeon)."]}